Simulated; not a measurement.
{"formula": "SrTeO3", "space_group": "Pnma", "property": "spin–orbit splittings at the band edges", "method": {"name": "r²SCAN with spin–orbit coupling", "program": "dft", "known_error": "In our tests on 11 semiconductors with no atom heavier than tellurium, r²SCAN's split-off energies were typically 5% under the measured ones (in Carrier and Wei, arXiv:cond-mat/0403409), while its gaps are usually too narrow, and its spin splittings have had only one test against measurement (Sakano et al., arXiv:1205.3005)."}, "notes": ["The bands, and so the gap, were made self-consistent with spin–orbit coupling, with no atom moved.", "The crystal has an inversion, which with time reversal keeps every level twofold, so no band's spins are split.", "Coordinates of k are in the reciprocal axes of the conventional cell.", "The remaining notes are on the crystal's structure and ground state.", "The gap in r²SCAN is typically 20 to 30% too narrow, by our tests."], "caution": "The crystal's structure or ground state is in some doubt; see the notes after the results.", "structure": {"cell": {"a": 6.694, "b": 8.667, "c": 5.964}, "sites": [["Sr", "4a", 0, 0, 0], ["Te", "4c", 0.006, 0.25, 0.4866], ["O", "4c", 0.0823, 0.25, 0.7888], ["O", "8d", 0.1636, 0.089, 0.3694]], "relaxed_in": "r²SCAN", "starting_structure": "a calculated one from the Open Quantum Materials Database"}, "values": {"r²SCAN_gap_without_the_coupling_eV": 3.94, "r²SCAN_gap_with_the_coupling_eV": 3.9, "valence_top_at": "Γ", "conduction_bottom_at": "zone-boundary point k = (0, 0.5, 0.5)", "valence_spin_splitting_meV": 0, "valence_spin_splitting_coefficient_α_eV_Å": 0, "conduction_spin_splitting_meV": 0, "conduction_spin_splitting_coefficient_α_eV_Å": 0}, "ground_state": {"method": "r²SCAN", "program": "dft", "energy_above_hull_meV_per_atom": 24, "magnetic_order": "none"}, "notes_on_the_results": {"notes": ["Without the coupling, neither edge is a threefold level that lies clear of the other bands, so no split-off energy is given.", "The remaining notes are on the crystal's structure and ground state.", "The crystal lies 24 meV per atom above another structure of this formula, one from the Materials Project in space group P2_1/c."]}, "run_times": {"this_property": ["r²SCAN+SOC single point with band energies (20 atoms, 36 k-points, with a search for the band edges over many further k-points): 17 s on 16 vCPUs (AMD EPYC)."]}}